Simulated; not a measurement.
{"formula": "NiPdIn4", "space_group": "I4/mcm", "property": "electric field gradients and quadrupole couplings", "method": {"name": "r²SCAN", "program": "our DFT code", "known_error": "In our tests on 74 crystals, 83 quadrupole couplings of various elements lay typically 10% from the measured ones, and within 25% four times in five, though small ones can be far off."}, "notes": ["The gradients are for atoms at rest. Vzz is the tensor's principal value of largest size. A coupling is the size of eQVzz/h, for the isotope's tabulated quadrupole moment Q (Stone, IAEA, INDC(NDS)-0833, 2021).", "Spin–orbit coupling is left out, which can move the gradients at and beside In. In our tests it moved some heavy elements' by next to nothing, and Bi's in Bi₂Se₃ by over half.", "The gradient at Pd is what is left of large parts that cancel. In our repeats of gradients over 0.3 × 10²¹ V/m² that passed our other checks, our DFT code's and VASP's sizes differed by over a quarter at 3 of 36 sites of Pd and 12 of 55 of Pt.", "The gradient at Ni is less sure than the known error says. In our repeats of gradients over 0.3 × 10²¹ V/m² that passed our other checks, our DFT code's and VASP's sizes differed by over a quarter at 17 of 48 sites of Ni and 12 of 44 of Ir, against 4% of all others."], "caution": "Some of these results are doubtful; see the notes after them.", "structure": {"cell": {"a": 6.378, "c": 11.6}, "sites": [["Ni", "4a", 0, 0, 0.25], ["Pd", "4c", 0, 0, 0], ["In", "16l", 0.1771, 0.6771, 0.1327]], "relaxed_in": "r²SCAN", "starting_structure": "a calculated one from the Alexandria database"}, "values": {"sites": {"Ni": {"Vzz_1e21_V_per_m2": -0.76, "asymmetry": 0.0, "isotope": "61Ni", "quadrupole_coupling_size_MHz": 2.97, "highest_NQR_line_MHz": 1.48}, "Pd": {"Vzz_1e21_V_per_m2": -3.09, "asymmetry": 0.0, "isotope": "105Pd", "quadrupole_coupling_size_MHz": 49.4, "highest_NQR_line_MHz": 14.8}, "In": {"Vzz_1e21_V_per_m2": 13.7, "asymmetry": 0.82, "Vzz_axis": "at 82° to its shortest bond (to Ni)", "isotope": "115In", "quadrupole_coupling_size_MHz": 255, "highest_NQR_line_MHz": 40.1}}}, "ground_state": {"method": "r²SCAN", "program": "our DFT code", "energy_above_hull_meV_per_atom": 72, "magnetic_order": "none"}, "notes_on_the_results": {"notes": ["By Löwdin's projections, In's p orbital along the axis of Vzz holds 0.56 electrons, and the two across it 0.73 each on average. These counts move charge from anions to cations, so they compare only between sites with like neighbours, and to about 0.03 electron. In our tests an imbalance of under 0.2 electron followed the gradient poorly.", "At Ni and Pd, a coarser mesh of k-points may change the gradient by up to a quarter, or by 0.04 × 10²¹ V/m² where it is small.", "Where the asymmetry is near 1, Vzz's sign and axis say little."]}, "run_times": {"this_property": ["Our DFT code, r²SCAN single point with electric field gradients (12 atoms, 800 k-points): 11 s on 16 vCPUs (AMD EPYC).", "Our DFT code, r²SCAN single point with electric field gradients (12 atoms, 432 k-points): 33 s on 4 vCPUs (Intel Xeon).", "Our DFT code, r²SCAN single point (12 atoms, 432 k-points): 43 s on 4 vCPUs (Intel Xeon).", "Together these used 8.0 vCPU-minutes."]}}